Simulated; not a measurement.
{"formula": "CdSe", "space_group": "Fm-3m", "property": "band gap", "method": {"name": "HSE06, without phonons or spin–orbit coupling, but for the values that name the coupling", "program": "dft"}, "notes": ["HSE06's band edges were sought on its k-mesh, at points where the ground state's bands lie at or near their edges, and where its own levels pointed to a narrower gap. So a place that symmetry doesn't fix is usually taken from those bands, and is only rough.", "The change that spin–orbit coupling makes to the gap is from HSE06 made self-consistent with it.", "In our tests on 16 gaps under 4 eV, HSE06 with the coupling was 0.2 eV narrower than measured on average, and it can be 1 eV narrower in an ionic crystal.", "Coordinates of k are in the reciprocal axes of the conventional cell.", "The remaining notes are on the crystal's structure and ground state.", "A real form can lie above another if it is made at high pressure or temperature. DFT can also misrank two forms, as r²SCAN puts rutile above anatase, and hcp Co above bcc."], "caution": "The crystal's structure or ground state is in some doubt; see the notes after the results.", "values": {"band_gap_eV": 0.35, "gap_type": "indirect", "valence_top_at": "near k = (0.39, 0.39, 0)", "conduction_bottom_at": "X", "least_direct_gap_eV": 1.8, "least_direct_gap_at": "Γ", "band_gap_with_spin_orbit_eV": 0.27, "valence_top_with_spin_orbit_at": "L", "least_direct_gap_with_spin_orbit_eV": 1.63}, "measured": ["Measured on CdSe (wurtzite, P63mc): band gap 1.73 eV (at Γ).", "Measured on CdSe (P63mc): band gap 1.7 eV (300 K).", "Measured on CdSe (hexagonal, P63mc): band gap 1.74 eV.", "Measured on CdSe (P63mc): band gap 1.74 eV (300 K).", "Measured on CdSe (α, P63mc): band gap 1.74 eV (298 K).", "Measured on CdSe (P63mc): band gap 1.7 eV (bulk)."], "structure": {"cell": {"a": 5.686}, "sites": [["Cd", "4a", 0, 0, 0], ["Se", "4b", 0.5, 0.5, 0.5]], "relaxed_in": "r²SCAN", "starting_structure": "a calculated one from the Materials Project"}, "ground_state": {"method": "r²SCAN", "program": "dft", "energy_above_hull_meV_per_atom": 104, "band_gap_eV": 0.0, "magnetic_order": "none"}, "notes_on_the_results": {"notes": ["The remaining notes are on the crystal's structure and ground state.", "The crystal lies 104 meV per atom above another structure of this formula, a measured one (COD 9016056) in space group P6_3mc.", "The ground state's bands, in r²SCAN, touch or overlap only slightly, and that functional can close a real gap."], "on_the_method": {"known_error": "In our tests on 27 semiconductors to which it gave under 1 eV, HSE06 missed the measured gap by 0.2 eV on average."}}, "run_times": {"this_property": ["HSE06 single point with band energies (2 atoms, 7×7×7 k-mesh, bands at 4 k-points): 11 s on 16 vCPUs (AMD EPYC).", "r²SCAN+SOC single point with band energies (2 atoms, 8×8×8 k-mesh, with a search for the band edges): 8 s on 4 vCPUs (AMD EPYC).", "HSE06+SOC single point with band energies (2 atoms, 7×7×7 k-mesh, bands at 3 k-points): 51 s on 16 vCPUs (AMD EPYC).", "Together these used 17 vCPU-minutes."]}}